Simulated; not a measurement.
{"formula": "AgMnTaS4", "space_group": "Imma", "property": "magnetocrystalline anisotropy and orbital moments", "method": {"name": "r²SCAN with spin–orbit coupling, in the projected form, by second variation, summed by tetrahedra, without the spins' canting", "program": "dft", "known_error": "On 20 ferromagnetic metals in our tests, given their measured structures and orders, it had the measured easy direction for 16 and the anisotropy constant within a factor of two for 10, but another order can reverse its sign. r²SCAN has no unique form for spins that can tilt. On 60 random magnets with small cells, in the DFT code but with smearing, older PAW data and coarser k-meshes, the spin–orbit part in its multicollinear form, which we trust less, differed from the projected form's by a median of 21%, and had the other sign for 6."}, "notes": ["These values belong to the calculated collinear order, which may well not be the real one, and another order would have others.", "With so heavy an element, second variation can be a third off a self-consistent result.", "The anisotropy is for 0 K, and includes the dipolar energy.", "The remaining notes are on the crystal's structure and ground state.", "Without a U, r²SCAN can turn an insulating sulfide or selenide with moments into a metal, as r²SCAN did GaV₄S₈ in our tests, though most such metals had no gap in HSE06 either.", "r²SCAN can give a metal moments that are too large, or that the real one lacks, and can choose the wrong order."], "values": {"anisotropy_constant_MJ_per_m3": 0.12, "anisotropy_energy_meV_per_magnetic_atom": 0.11, "easy_axis": "c", "direction_is_clear_of_the_k_point_error": true}, "structure": {"cell": {"a": 7.147, "b": 7.343, "c": 10.931}, "sites": [["Ag", "4e", 0, 0.25, 0.612], ["Mn", "4a", 0, 0, 0], ["Ta", "4c", 0.25, 0.25, 0.25], ["S", "8h", 0, 0.0181, 0.248], ["S", "8i", 0.2283, 0.25, 0.0261]], "relaxed_in": "r²SCAN", "starting_structure": "a calculated one from the Alexandria database"}, "ground_state": {"method": "r²SCAN", "program": "dft", "energy_above_hull_meV_per_atom": 27, "magnetic_order": "antiferromagnetic"}, "notes_on_the_results": {"notes": ["In the calculated order, spins are opposed in all of the Mn–Mn pairs at 3.67 Å. The real crystal's pattern can be another.", "Spin–orbit coupling is added to the collinear state by second variation. In r²SCAN the spin moments within atomic spheres are Mn ±4.13 μB.", "The easiest direction is c. Spins along b cost 0.109 meV per magnetic atom more, and along a, the hardest, 0.112. The barrier between the first two is K = 0.122 MJ/m³, to within about 0.006 from the k-points and how they are summed.", "In meV per magnetic atom, the energy along b less that along c is made of +0.054 from spin–orbit coupling in second variation with smearing, +0.002 from removing the smearing and +0.054 from the dipolar fields between the atoms (without a sample's shape). Half the change in each element's spin–orbit energy is Ag −0.002, Mn +0.100, Ta −0.005, S −0.041. That splits what two elements cause together equally between them, and would add up to the first part if second order were exact.", "Orbital moments projected on orthogonalised (Löwdin) atomic orbitals are all under 0.002 μB.", "The dipolar part is summed over the spin density of the run without spin–orbit coupling. It leaves out each atom's field on itself, taking an atom to be all the points that lie nearest to it. With touching spheres as the atoms, it would be +0.059 meV per magnetic atom, in place of +0.054.", "In its projected form, r²SCAN sees the spin density only along the direction that is being tested, so a tilt of the spins away from that direction has no exchange field. Symmetry lets the spins cant when they lie along some of these directions. The projected form leaves out the energy of that canting, which can exceed the whole anisotropy, and reverse its sign.", "The finest k-mesh has 1,440 points. The directions' energies are summed on it by tetrahedra, which have no smearing but converge more slowly with the k-mesh. The density, the spin and orbital moments and the elements' shares have a Gaussian smearing of 0.1 eV. The PAW data and the cutoff, of 528 eV, are the defaults of the DFT code."]}, "run_times": {"this_property": ["r²SCAN single point (14 atoms, 180 k-points, spin-polarised): 37 s on 8 vCPUs (Intel Xeon).", "NumPy and SciPy, dipolar sum over the spin density: 5 s on 8 vCPUs (Intel Xeon).", "r²SCAN single point with force-theorem magnetic anisotropy, continued from the converged state (14 atoms, 180 k-points, 1,440-point k-mesh for the non-self-consistent bands, spin-polarised): 8.2 min on 8 vCPUs (Intel Xeon).", "Together these used 71 vCPU-minutes."]}}